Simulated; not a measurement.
{"formula": "CaAl2", "space_group": "Fd-3m", "property": "relaxed structure and ground state", "method": {"name": "optB88-vdW", "program": "VASP 6.6.1", "in_general": "The crystal is relaxed with density functional theory in VASP, a plane-wave PAW code, using optB88-vdW, a nonlocal van der Waals functional, with spin. DFT starts from a learned potential's guess (PET-MAD or PET-OMat) where that lies near the starting structure, and from the starting structure too where the guess goes far. A few collinear magnetic orders are tried wherever a moment survives, and the relaxation keeps the starting symmetry unless such an order lowers it. All this is at 0 K, for perfectly ordered crystals, without zero-point energy, spin–orbit coupling or a Hubbard U. VASP gives the energies, forces and stresses, and our own optimiser moves the atoms and the cell, with the stress corrected for the finite cutoff."}, "values": {"volume_Å3_per_atom": 21.15, "density_g_per_cm3": 2.46, "formation_energy_eV_per_atom": -0.41, "band_gap_eV": 0.0, "magnetic_order": "none"}, "structure": {"origin_choice": 2, "cell": {"a": 7.977}, "sites": [["Ca", "8a", 0.125, 0.125, 0.125], ["Al", "16d", 0.5, 0.5, 0.5]], "relaxed_in": "optB88-vdW", "starting_structure": "a measured one from the Crystallography Open Database", "before_relaxation": {"space_group": "Fd-3m", "origin_choice": 2, "cell": {"a": 8.02}, "sites": [["Ca", "8a", 0.125, 0.125, 0.125], ["Al", "16d", 0.5, 0.5, 0.5]]}}, "measured": ["Measured at an unlisted temperature: a = 8.020 Å (Zeitschrift für Kristallographie 100, 540, 1939; COD 1010450). Cells that old were often given in kX units, and so may be 0.2% too short. The relaxed volume is 1.6% smaller."], "notes_on_the_results": {"notes": ["Relaxed CaAl₂: space group Fd-3m, 6 atoms in the primitive cell, 21.15 Å³ per atom, 2.46 g/cm³", "Neighbours: Ca has 12 Al at 3.31 Å and 4 Ca at 3.45 Å. Al has 6 Al at 2.82 Å and 6 Ca at 3.31 Å [icosahedron].", "Formation energy: −0.410 eV per atom, from fcc Ca (space group Fm-3m) and fcc Al (space group Fm-3m).", "Magnetism: no moments survive from a start with parallel spins.", "Band gap (optB88-vdW): none, so it is a metal. The density of states at the Fermi level, averaged over about 0.1 eV, is 0.47 per eV per atom."]}, "run_times": {"this_calculation": ["VASP, optB88-vdW single point, 2 runs (6 atoms): 11 s (4×4×4 k-mesh, spin-polarised, light settings) and 17 s (7×7×7 k-mesh) on 16 vCPUs (AMD EPYC).", "The learned potential PET-OMat, finite-difference Hessian to precondition DFT's relaxation (6 atoms): 7 s on 4 vCPUs (AMD EPYC).", "VASP, optB88-vdW relaxation (6 atoms, 6×6×6 k-mesh, 3 steps): 53 s on 16 vCPUs (Intel Xeon).", "VASP, optB88-vdW single point with band energies (6 atoms, 7×7×7 k-mesh, bands at 45 k-points): 45 s on 16 vCPUs (Intel Xeon).", "Together these used 34 vCPU-minutes."]}}